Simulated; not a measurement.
{"formula": "CoNi", "space_group": "C2/m", "property": "electric field gradients and quadrupole couplings", "method": {"name": "r²SCAN", "program": "our DFT code", "known_error": "In our tests on 74 crystals, none a known magnet or with a U, 83 quadrupole couplings lay typically 10% from the measured ones, but small ones can be far off, and in four salts with nearly degenerate d orbitals Fe's Mössbauer splittings were mostly 1.6 to 3 times too large."}, "notes": ["The gradients are for atoms at rest. Vzz is the tensor's principal value of largest size. A coupling is the size of eQVzz/h, for the isotope's tabulated quadrupole moment Q (Stone, IAEA, INDC(NDS)-0833, 2021).", "The gradient at Ni is less sure than the known error says. In our repeats of gradients over 0.3 × 10²¹ V/m² that passed our other checks, our DFT code's and VASP's sizes differed by over a quarter at 17 of 48 sites of Ni and 12 of 44 of Ir, against 4% of all others.", "The gradients are those of the magnetic state, whose order, uneven filling of the orbitals or slight distortion can give a site a gradient or an asymmetry that the structure's symmetry forbids. Where it makes a site's atoms differ, the largest is given. An NQR line leaves out the hyperfine field of that order, which would split it.", "The remaining notes are on the crystal's structure and ground state.", "r²SCAN puts the magnetic metals Cr, Fe and Co too low in energy beside many of their compounds, so one that has been made can seem unstable, most of all where that element is among its competing phases.", "r²SCAN can give a metal moments that are too large, or that the real one lacks, and can choose the wrong order."], "caution": "Some of these results are doubtful; see the notes after them.", "structure": {"cell": {"a": 9.107, "b": 2.441, "c": 4.335, "beta": 118.25}, "sites": [["Co", "4i", 0.1239, 0, 0.2855], ["Ni", "4i", 0.3758, 0, 0.2137]], "relaxed_in": "r²SCAN", "starting_structure": "a calculated one from the Alexandria database"}, "values": {"sites": {"Co": {"Vzz_1e21_V_per_m2": 1.02, "asymmetry": 0.45, "Vzz_axis": "at 80° to its shortest bond (to Co)", "isotope": "59Co", "quadrupole_coupling_size_MHz": 10.4, "highest_NQR_line_MHz": 2.18}, "Ni": {"Vzz_1e21_V_per_m2": 0.46, "asymmetry": 1.0, "isotope": "61Ni", "quadrupole_coupling_size_MHz": 1.79, "highest_NQR_line_MHz": 1.03}}}, "ground_state": {"method": "r²SCAN", "program": "our DFT code", "energy_above_hull_meV_per_atom": 34, "magnetic_order": "ferromagnetic"}, "notes_on_the_results": {"notes": ["By Löwdin's projections, Co's d orbitals hold 7.74 electrons, and dxy + dx²−y² − (dxz + dyz)/2 − dz² is +0.03, with z along the axis of Vzz. These counts move charge from anions to cations, so they compare only between sites with like neighbours, and to about 0.03 electron. A positive imbalance makes Vzz more positive, but uneven p orbitals, which aren't counted, often outweigh it.", "At Ni, a coarser mesh of k-points may change the gradient by up to a quarter, or by 0.04 × 10²¹ V/m² where it is small.", "Where the asymmetry is near 1, Vzz's sign and axis say little.", "The remaining notes are on the crystal's structure and ground state.", "The crystal lies 34 meV per atom above another structure of this formula, one from our own calculations in space group Pmma."]}, "run_times": {"this_property": ["Our DFT code, r²SCAN single point with electric field gradients, 2 runs (4 atoms, spin-polarised): 2.2 min (10,000 k-points) and 5.9 min (24,576 k-points) on 16 vCPUs (AMD EPYC).", "Our DFT code, r²SCAN single point (4 atoms, 5,184 k-points, spin-polarised): 66 s on 16 vCPUs (AMD EPYC).", "Together these used 2.4 vCPU-hours."]}}